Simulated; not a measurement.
{"formula": "Cu6As4S9", "space_group": "P1", "property": "point defect", "of": {"defect": "Se on As's site", "site": ["As", "1a", 0.8713, 0.2854, 0.3738]}, "method": {"name": "DD-RSH-CAM supercell at one k-point, with the atoms held where r²SCAN left them after a search in PBEsol, and corrected for its size", "program": "VASP 6.6.1, with our DFT code for the band gap and the permittivities, and pydefect 0.10.1 for the correction", "known_error": "Seventeen donors' levels were 0.19 eV from measured ones on average, but the six deeper than 0.1 eV were 0.4 off and the worst 1.7."}, "notes": ["Only the nearest neighbours are listed, so longer bonds may be left out.", "The remaining notes are on the crystal's structure and ground state.", "r²SCAN puts Cu's and Ag's filled d levels too high, so such a compound's gap is typically 0.6 to 1.1 eV too narrow, and can close."], "caution": "Some of these results are doubtful; see the notes after them.", "structure": {"cell": {"a": 9.078, "b": 9.07, "c": 9.829, "alpha": 90.11, "beta": 107.75, "gamma": 109.44}, "sites": [["Cu", "1a", 0, 0, 0], ["Cu", "1a", 0.0441, 0.3502, 0.8063], ["Cu", "1a", 0.1327, 0.0503, 0.3971], ["Cu", "1a", 0.3369, 0.4508, 0.5994], ["Cu", "1a", 0.378, 0.7764, 0.4043], ["Cu", "1a", 0.4468, 0.143, 0.1904], ["Cu", "1a", 0.4979, 0.4978, 0.9969], ["Cu", "1a", 0.5759, 0.1692, 0.6014], ["Cu", "1a", 0.647, 0.5259, 0.3848], ["Cu", "1a", 0.6911, 0.9051, 0.1918], ["Cu", "1a", 0.8043, 0.5962, 0.8066], ["Cu", "1a", 0.8518, 0.9369, 0.6099], ["As", "1a", 0.091, 0.6983, 0.6134], ["As", "1a", 0.1764, 0.3894, 0.2177], ["As", "1a", 0.2558, 0.7536, 0.999], ["As", "1a", 0.2811, 0.0657, 0.7817], ["As", "1a", 0.5095, 0.8319, 0.7843], ["As", "1a", 0.756, 0.2549, 1.0007], ["As", "1a", 0.8713, 0.2854, 0.3738], ["As", "1a", 0.9286, 0.6106, 0.2052], ["S", "1a", 0.054, 0.1022, 0.8004], ["S", "1a", 0.0816, 0.4387, 0.5982], ["S", "1a", 0.1313, 0.7963, 0.3941], ["S", "1a", 0.2015, 0.1509, 0.2019], ["S", "1a", 0.2493, 0.4914, 1.0094], ["S", "1a", 0.3359, 0.1976, 0.6002], ["S", "1a", 0.4014, 0.5328, 0.3963], ["S", "1a", 0.4363, 0.8856, 0.2058], ["S", "1a", 0.4889, 0.2433, 0.9887], ["S", "1a", 0.549, 0.5988, 0.7955], ["S", "1a", 0.5932, 0.9258, 0.5995], ["S", "1a", 0.6343, 0.2735, 0.4048], ["S", "1a", 0.6999, 0.6543, 0.1972], ["S", "1a", 0.7409, 0.9893, 0.9866], ["S", "1a", 0.7831, 0.3352, 0.7942], ["S", "1a", 0.8367, 0.6815, 0.5946], ["S", "1a", 0.8799, 0.0429, 0.4027], ["S", "1a", 0.9964, 0.7473, 0.0107]], "relaxed_in": "r²SCAN", "starting_structure": "a measured one from the Crystallography Open Database"}, "values": {"host_band_gap_eV": 1.28, "stable_charges": [0, -1], "transition_levels": [{"charges": "0/-1", "above_valence_band_eV": null, "below_conduction_band_eV": null}]}, "ground_state": {"method": "r²SCAN", "program": "our DFT code", "energy_above_hull_meV_per_atom": 32, "magnetic_order": "none"}, "notes_on_the_results": {"notes": ["Those differ slightly, which adds to the error of any difference between the runs, and can by itself fail a check.", "Charges from +1 to −1 were calculated, in a supercell of 76 atoms whose images lie 10.5 Å apart. There, at one mean-value k-point, away from Γ, VASP relaxed 13 defect structures with PBEsol, and then, with r²SCAN, the best at each charge that the defect held. A relaxation stops, often at its first step in the second functional, once it is predicted to gain under 4 meV more in the first or 8 meV in the second, and that gain is counted. One that runs out of steps may have up to 50 meV left. The size correction (after Kumagai and Oba) uses a static permittivity of 13.0 to 15.3 by axis, from our DFT code's perturbation theory with r²SCAN. That functional gives this crystal a direct gap of only 0.52 eV, so the permittivity is a rough one, from a coarse k-mesh that avoids the points of high symmetry. Of three sites it is on the one that is lowest at a charge of +1, by 0.11 and 0.21 eV in PBEsol. Its other charges were started only there, and on another site its levels may differ. Of the eight sites that As has, only three were calculated.", "VASP then ran DD-RSH-CAM on three of the defect's structures and on the perfect cell, with the atoms held. Those are the states that were stable in r²SCAN or might become so, and the hybrid hasn't tested any other charge. The valence-band top is the perfect cell's highest level, moved by r²SCAN's step from its k-point to the true top, and the gap of 1.3 eV is DD-RSH-CAM's by our DFT code. DD-RSH-CAM's share of exact exchange falls from 100% at short range to 8% at long range, which is the inverse of the crystal's electronic permittivity, and is half way between at 0.4 Å. In our tests DD-RSH-CAM gives Cu₂O its measured gap, but makes those of CuCl, CuBr and CuI 0.5 to 0.8 eV too wide.", "A carrier that is widely spread in r²SCAN isn't shown to be localised in the hybrid. In so small a cell its exchange with itself and the size correction then make its level too deep, so that isn't settled. In our tests such acceptors came out 0.15 to 0.35 eV deeper than measured.", "As the Fermi level rises through the gap, the defect's charge goes from 0 to −1. (0/−1) isn't settled, and came out 0.53 eV above the valence-band top and 0.74 eV below the conduction-band bottom. No positive state was found to be stable in the gap (though the crossing (+1/0) lies only 0.01 eV inside the valence band).", "Counting from the valence-band top, the study from r²SCAN's energies, in HSE06's gap of 1.1 eV, has (0/−1) at 0.10 eV. That puts (0/−1) 1.01 eV below HSE06's conduction-band bottom.", "At a charge of 0, with one unpaired electron and 30% of the atoms' spin on one Se, it has 2 S at 2.23 Å, where As had 3 S at 2.23 to 2.47 Å (of which 1 S is now 3.11 Å away), and lies 0.3 Å off the site. At a charge of −1, it has 2 S at 2.22 to 2.26 Å, where As had 3 S at 2.23 to 2.47 Å (of which 1 S is now 2.96 Å away), and lies 0.4 Å off the site.", "At a charge of 0, DD-RSH-CAM leaves a force of 0.9 eV/Å, net of any in the perfect cell, on an atom, so that state might gain up to some tenths of an eV by relaxing."]}, "run_times": {"this_property": ["Our DFT code, r²SCAN DFPT permittivity and Born charges with their ground state (38 atoms, 60 k-points, further k-points of its own for the field's response): 16 min on 16 vCPUs (AMD EPYC).", "Our DFT code, RPA@r²SCAN dielectric matrix at one q-point with its ground state (38 atoms, 1 k-point, 3,012 empty bands, 100 eV screening cutoff): 3.5 min on 16 vCPUs (Intel Xeon).", "Our DFT code, DD-RSH-CAM single point (38 atoms, 12 k-points): 11 min on 32 vCPUs (Intel Xeon).", "Our DFT code, DD-RSH-CAM's screened stand-in single point with band energies (38 atoms, 12 k-points, bands at 3 k-points): 14 min on 32 vCPUs (Intel Xeon).", "Our DFT code, r²SCAN single point (38 atoms, 18 k-points): 11 s on 16 vCPUs (AMD EPYC).", "Our DFT code, HSE06 single point with band energies (38 atoms, 12 k-points, bands at 3 k-points): 6.2 min on 32 vCPUs (AMD EPYC).", "Our DFT code, r²SCAN single point with band energies (38 atoms, 36 k-points, bands at 4 k-points): 49 s on 16 vCPUs (AMD EPYC).", "Our DFT code, r²SCAN DFPT permittivity and Born charges with their ground state (38 atoms, 12 k-points): 25 min on 16 vCPUs (AMD EPYC).", "Our DFT code, r²SCAN DFPT Γ-point phonons with their ground state (38 atoms, 12 k-points): 8.3 min on 16 vCPUs (AMD EPYC).", "pydefect, finite-size charge corrections, 14 runs: 2 to 3 s each on 4 vCPUs, summing to 29 s.", "Its runs, timed or not, include those on the perfect crystal, and the semilocal search for the defect's structures."]}}